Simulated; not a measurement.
{"step": "CH2OH* → CHOH* + H*", "face": "Mo(321)", "about": "Part of a network of reactions for the thermal atomic layer deposition of Mo on itself. The slab was cut from the crystal at rev-vdW-DF2's lattice (a = 3.149 Å), and is 8.2 Å thick, with its lowest 45% of atoms held. It has narrow (110) terraces, between close-packed steps. In rev-vdW-DF2's tests of this slab with Cl, CO and an adatom, a finer k-mesh than the energies' moved an energy of adsorption by up to 0.02 eV (0.9%), a wider cell (where the site was the same) by 0.010 eV (0.5%), and more held layers by 0.007 eV (0.4%), where the percentages are of those energies' mean size.", "method": "Plane-wave PAW DFT in our DFT code. rev-vdW-DF2 made the structures and vibrations, from starts that learned potentials proposed, and r²SCAN+rVV10, optB88-vdW and RPBE are single points on those structures. optB88-vdW is close kin to rev-vdW-DF2, so their agreement shows little, and RPBE has no dispersion, so it binds large fragments too weakly. A star marks what is adsorbed. Each fragment is alone in its cell on a clean face, where a film that grows is crowded and rough. Energies are electronic, with no zero-point energy unless they say so. The slab is Mo66, with its lowest 30 atoms held, in a cell of 1.11 nm² by 25 Å, with a dipole correction. Its k-mesh is 2×2 shifted for structures and 3×3 for energies, which are extrapolated from a Gaussian smearing of 0.2 eV. Each energy had a search for lower electronic states. rev-vdW-DF2's also tested for a magnet, and the other methods have spin only where it found one. Wavenumbers are with the slab held still, so by the reduced mass the stretch of a bond to one of its atoms is too low, by up to about half where that atom is much the lighter. Reactants and products are each at their lowest found, and apart, from runs that aren't among those timed here. Atoms count as bonded within 1.22 times the sum of their covalent radii plus 0.1 Å, and hollows of different stacking aren't told apart.", "search": "The learned potential PET-MAD began 18 scans and 40 guesses with the bonds half made, and refined the lowest, which it also tried at 24 other places. Another learned potential climbed from 32 copies of the lowest tops. DFT tried 3 of the lowest paths, and a lower one may exist. Moves between sites and conformers are taken to be faster than the step. One calculator jumped between all these structures, which is the likely cause of any warning on its trajectory's energy.", "known_errors": ["Against 15 barriers of small molecules on Ru, Rh, Ir and NiAl, derived from measurements (three are those of functionals that match molecular beams, one of them RPBE), the mean absolute error was 0.41 eV (46% of the mean size) in rev-vdW-DF2, 0.50 (55%) in r²SCAN+rVV10, 0.35 (39%) in optB88-vdW and 0.16 (18%) in RPBE. On average rev-vdW-DF2 put the 7 from the gas 0.56 eV (77%) too low, the 5 splittings on the surface 0.29 eV (31%) too low and the 3 recombinations 0.28 eV (22%) too high. In rev-vdW-DF2, 29 differences between them of over 0.2 eV (0.87 on average) were 58% off, and 86% had the right sign. So rev-vdW-DF2 missed our pass mark (0.2 eV and 25%, with differences under 50% off and 85% right in sign). RPBE met it. Trends between faces are barely tested. No measured case had a halogen, a precursor or a large ligand, or was on Mo or a silicide.", "A random 162 steps were searched again on PET-MAD alone, about three times as hard and from another seed. In rev-vdW-DF2 its top was over 0.1 eV lower (about 14% of a typical barrier) in 24, and that much higher in 11. Only 10 of the lower ones were converged saddles that lead to the products, and those were at most 0.5 eV lower.", "As a test of the program alone, VASP made r²SCAN+rVV10 single points on the same structures for 1099 steps of smaller fragments without spin. Its barriers differed from our DFT code's by a mean 0.004 eV (0.6% of their mean size), and by at most 0.03."], "outcome": "The top is a saddle that was converged on DFT's forces, with a negative curvature along its mode. DFT relaxations from its two sides gave the structures before and after it. Those could stop at 0.05 eV/Å, so either may be a shelf and no true minimum.", "top_above_the_reactants_eV": {"rev-vdW-DF2": 0.71, "r²SCAN+rVV10": 0.77, "optB88-vdW": 0.81, "RPBE": 0.98, "range": "0.27 eV, 33% of their mean size (0.10 eV without RPBE)"}, "reaction_energy_eV": {"rev-vdW-DF2": -0.15, "r²SCAN+rVV10": -0.11, "optB88-vdW": -0.11, "RPBE": 0.07, "range": "0.22 eV, 200% of their mean size (0.04 eV without RPBE)", "signs": "differ, but only by RPBE's"}, "rates": {"about": "By transition-state theory, at kT/h over the highest in free energy of the top and the two sides, with no tunnelling, diffusion or count of equivalent paths. Where two fragments meet, a constant is per site, and is to be multiplied by both coverages. The adsorbate's atoms vibrate harmonically on a rigid slab, with imaginary modes and those under 50 cm⁻¹ raised to that, which understates the entropy of what is loosely bound.", "°C": [200, 300, 400], "forward": {"rev-vdW-DF2_zero_point_change_to_the_top_eV": -0.16, "rev-vdW-DF2_prefactor_over_the_top_at_300_°C_per_s": "1.7e+12", "log10_rate_constant_per_s": {"rev-vdW-DF2": [6.3, 7.4, 8.1], "r²SCAN+rVV10": [5.7, 6.9, 7.7], "optB88-vdW": [5.3, 6.5, 7.4], "RPBE": [3.5, 5.1, 6.2], "range": [2.8, 2.3, 1.9], "range_without_RPBE": [1.0, 0.9, 0.7]}}, "backward": {"rev-vdW-DF2_zero_point_change_to_the_top_eV": -0.03, "rev-vdW-DF2_prefactor_over_the_top_at_300_°C_per_s": "8.0e+12", "log10_rate_constant_per_s": {"rev-vdW-DF2": [3.9, 5.5, 6.6], "r²SCAN+rVV10": [3.7, 5.4, 6.5], "optB88-vdW": [3.4, 5.1, 6.3], "RPBE": [3.5, 5.1, 6.3], "range": [0.5, 0.4, 0.3], "range_without_RPBE": [0.5, 0.4, 0.3]}}}, "in_rev-vdW-DF2": {"apart": {"CH2OH*": "C to 2 Mo; O to 1 Mo", "CHOH*": "C to 3 Mo; O to 1 Mo", "H*": "H to 2 Mo"}, "along_the_path": {"before": {"eV_against_the_top_on_the_structures_mesh": -0.56, "parting_C1–H2_Å": 1.1, "bonded": "C to 1 Mo; O to 1 Mo"}, "top": {"eV_against_the_top_on_the_structures_mesh": 0.0, "parting_C1–H2_Å": 1.53, "bonded": "C to 3 Mo; H to 1 Mo; O to 1 Mo"}, "after": {"eV_against_the_top_on_the_structures_mesh": -0.26, "parting_C1–H2_Å": 2.22, "bonded": "C to 3 Mo; H to 3 Mo; O to 1 Mo"}}, "at_the_top": {"bonds_to_the_slab_Å": {"C1–Mo(s)": [2.14, 2.34, 2.69], "H2–Mo(s)": [1.88], "O4–Mo(s)": [2.21]}, "own_bonds_Å": {"C1–H3": 1.1, "C1–O4": 1.48, "O4–H5": 0.99}, "bader_charge_e": -0.84, "bader_charges_e": {"C1": -0.14, "H2": -0.21, "H3": 0.04, "O4": -1.07, "H5": 0.54}, "work_function_eV": {"clean": 4.45, "with_it": 4.38}, "d_band_centre_of_the_bonded_atoms_when_clean_eV": -0.18, "largest_move_of_a_slab_atom_Å": 0.12, "wavenumbers_cm-1": "933i 128 193 319 355 426 550 775 795 878 1154 1191 1423 2911 3277", "structure_Å": "C1 0.00 0.00 0.96; H2 1.12 0.75 0.25; H3 -0.14 0.83 1.68; O4 0.81 -1.04 1.63; H5 1.77 -0.83 1.54; Mo(s) 0.29 0.22 -1.35; Mo(s) -1.85 -0.59 0.06; Mo(s) 0.33 -2.51 0.04"}}, "run_times": ["a search for a fragment's poses with the learned potential PET-MAD (71 atoms): 143 s on 16 vCPUs (AMD EPYC).", "a search for a step's saddles with the learned potential PET-MAD (71 atoms): 943 s on 16 vCPUs (Intel Xeon).", "rev-vdW-DF2 search for a saddle and its ends in our DFT code, with the learned potential PET-MAD choosing the steps, 2 runs (71 atoms): 587 to 946 s each on 16 vCPUs (AMD EPYC, Intel Xeon).", "rev-vdW-DF2 relaxation of a slab in our DFT code (66 atoms): 29 s on 16 vCPUs (AMD EPYC).", "rev-vdW-DF2 single point on a slab in our DFT code, with a search for lower electronic states, 3 runs (66 to 71 atoms): 16 to 300 s each on 16 vCPUs (AMD EPYC).", "r²SCAN+rVV10 single point on a slab in our DFT code, with a search for lower electronic states, 2 runs (66 to 71 atoms): 117 to 135 s each on 16 vCPUs (AMD EPYC).", "optB88-vdW single point on a slab in our DFT code, with a search for lower electronic states, 2 runs (66 to 71 atoms): 36 to 60 s each on 16 vCPUs (AMD EPYC).", "RPBE single point on a slab in our DFT code, with a search for lower electronic states, 2 runs (66 to 71 atoms): 34 to 63 s each on 16 vCPUs (AMD EPYC).", "searches for saddles and their ends with a learned potential, and not DFT (71 atoms): 7 s on one shared H100.", "rev-vdW-DF2 force constants of an adsorbate by finite differences in our DFT code (71 atoms): 815 s on 16 vCPUs (Intel Xeon)."]}